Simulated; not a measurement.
{"formula": "HfAu3Al", "space_group": "Pm-3m", "property": "optical response and colour of a metal", "method": {"name": "r²SCAN", "program": "dft", "known_error": "In our tests on 21 metals, its reflectance near 633 nm missed the measured one by 4 percentage points in the median, but by 19 to 28 in copper, TiN and AuAl₂, and in an earlier test by 38 in VN."}, "notes": ["The spectrum is that of independent particles, without local fields or spin–orbit coupling. The free electrons' damping isn't calculated, but taken as 0.1 eV. The transitions between bands are smeared by 0.1 eV, and their lifetimes, which would smooth peaks and dips, are left out.", "A reflectance is a flat surface's at normal incidence, and the colour is that of its mirror reflection in daylight. They and ε are means over polarisations. The film is free-standing and has that mean ε, and the sunlight is AM1.5G. The sphere is far smaller than the wavelength, and a value for a range is a mean over photon energy.", "r²SCAN puts the filled d bands of Au too high, so any transitions from them begin too low, in a true metal by some tenths of an eV.", "The lowest plasmon is taken as the first energy at which ε₁ rises through zero with an ε₂ under 2, or under 5 if that zero is sharp. The strongest peak of energy loss can lie far higher. Over 8 eV ε₁ often grazes zero, so the plasmon can be many eV wide, and another zero could have counted. Its energy hasn't been tested against measurement."], "structure": {"cell": {"a": 6.451}, "sites": [["Hf", "3c", 0, 0.5, 0.5], ["Au", "1b", 0.5, 0.5, 0.5], ["Au", "8g", 0.2269, 0.2269, 0.2269], ["Al", "3d", 0.5, 0, 0]], "relaxed_in": "r²SCAN", "starting_structure": "a calculated one from the Alexandria database"}, "values": {"unscreened_plasma_energy_of_free_electrons_eV": 4.6, "lowest_plasmon_eV": 12.49, "interband_onset_eV": null, "reflectance_percent": {"450 nm": 37, "550 nm": 52, "633 nm": 63, "650 nm": 65}, "permittivity_at_633_nm": {"ε1": -8.0, "ε2": 10}, "interband_ε2": {"0.5 eV": 92, "0.75 eV": 50, "1 eV": 47, "1.25 eV": 34, "1.5 eV": 18, "2 eV": 9.9, "3 eV": 9.6, "5 eV": 11}, "plasmonic_quality_−ε1/ε2_at_633_nm": 0.76, "colour_CIELAB": {"L*": 78, "a*": 2, "b*": 16, "C*": 16}, "sunlight_absorbed_by_an_opaque_piece_percent": 35, "daylight_through_a_10_nm_film_percent": 40, "absorption_of_a_small_sphere_in_water_um2_per_um3": {"400 to 700 nm": 24, "700 to 1350 nm": 3.9}, "mean_interband_ε2_from_800_to_2500_nm": 44}, "ground_state": {"method": "r²SCAN", "program": "dft", "energy_above_hull_meV_per_atom": 61, "magnetic_order": "none"}, "notes_on_the_results": {"notes": ["The mean ε₁ first rises through zero at 2.64 eV, but with an ε₂ of 8.0 that is too damped to count as a plasmon. The lowest zero that is sharp, or has little loss, is the plasmon at 12.49 eV.", "Up to 8 eV, the mean ε₂ of the transitions between bands has a local peak of 11 at 4.9 eV. It is already over 1 at 0.3 eV, the lowest energy that is looked at, so no onset is given. A clear window, in which it stays under 1 just above the plasmon, is looked for only where the plasmon lies under 5 eV.", "Between 0.5 and 5 eV, a small sphere of it in water absorbs with its most prominent peak at 2.52 eV, where its cross-section for each volume is 32 μm² per μm³ and ε is −1.7 + 8.0i. By 5 eV that cross-section has risen further, to 45. The sphere's plasmon needs ε₁ near −3.5 and a small ε₂."]}, "run_times": {"this_property": ["r²SCAN single point with independent-particle optics (15 atoms, 256 k-points, 227 bands, k·p interpolation between the k-points): 2.4 min on 4 vCPUs (Intel Xeon)."]}}